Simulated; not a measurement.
{"formula": "CuV4Te8", "space_group": "F-43m", "property": "magnetic ground state among collinear orders", "method": {"name": "r²SCAN+rVV10", "program": "dft", "known_error": "On metals of V to Ni other than oxides and halides in our tests, it told rightly whether a magnet has a net moment or is an antiferromagnet in 82 of 96, made strong magnets' net moments 14% too large on average, and gave moments to 13 of 22 that have no magnetic order. Its competing phases and elements may have used any of our builds. Put on one zero, their energies agreed within 0.13 meV per atom in nine of ten, but about one magnetic run in fifty ended in another state."}, "notes": ["The moments are spins alone, and a site's is that within a sphere whose radius is about 0.4 of its atom's shortest bond.", "A label such as Te1 counts that element's sites, in the structure's order.", "The values with spin–orbit coupling rest on a further run, with no atom moved and the spins started along c. All the others leave it out.", "Moments that are too large can reverse the polarisation's sign, as they do in iron.", "In our tests, without rVV10, r²SCAN made most magnetic metals' net moments too large, a few by over half. A weak moment can be several times too large, and even a large one may not be real."], "caution": "Some of these results are doubtful; see the notes after them.", "values": {"magnetic_order": "ferromagnetic", "kind_of_order_is_decided_in_this_method": true, "net_moment_μB_per_formula_unit": 6.9, "magnetisation_T": 0.25, "site_moments_μB": {"Cu": 0.03, "V": 1.76, "Te1": -0.06, "Te2": -0.14}, "spin_polarisation_at_fermi_level_percent": -30, "with_spin_orbit": {"sizes_of_spin_moments_μB": {"V": 1.77}, "net_spin_moment_μB_per_formula_unit": 6.89}, "without_it_on_the_same_k_points": {"sizes_of_spin_moments_μB": {"V": 1.76}, "net_spin_moment_μB_per_formula_unit": 6.85}, "list_of_orders": [{"order": "parallel spins", "energy_meV_per_magnetic_atom": 0}, {"order": "spins opposed in none of the V–V pairs at 3.36 Å, half at 4.35 Å and half at 6.70 Å", "energy_meV_per_magnetic_atom": 31}, {"order": "spins opposed in none of the V–V pairs at 3.36 Å, 2/3 at 4.35 Å and 2/3 at 6.70 Å", "energy_meV_per_magnetic_atom": 37}, {"order": "spins opposed in 2/3 of the V–V pairs at 3.36 Å, none at 4.35 Å and 2/3 at 6.70 Å", "energy_meV_per_magnetic_atom": 179}]}, "structure": {"cell": {"a": 10.909}, "sites": [["Cu", "4a", 0, 0, 0], ["V", "16e", 0.391, 0.391, 0.391], ["Te", "16e", 0.1343, 0.1343, 0.1343], ["Te", "16e", 0.632, 0.632, 0.632]], "relaxed_in": "r²SCAN+rVV10", "starting_structure": "a calculated one from the Alexandria database"}, "ground_state": {"method": "r²SCAN+rVV10", "program": "dft", "energy_above_hull_meV_per_atom": 49}, "notes_on_the_results": {"notes": ["By their coarse meshes of k-points, the list's energies can be several meV off.", "The polarisation is averaged over about 0.1 eV, and is negative since it favours the minority spin.", "This is the lowest state found from seven collinear starts. The list's distances and energies, per V, are from rougher runs with fewer k-points, on the structure relaxed from parallel spins. With the two compared states relaxed and with the full k-points, the best other state lies 24 meV per V higher. The list leaves out further states, from +185 up.", "The majority spin has a gap of 0.39 eV, with the Fermi level within 0.05 eV of its lower edge."]}}